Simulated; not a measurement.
{"formula": "Rb3NaCo2Cl8", "space_group": "P-3m1", "property": "electric field gradients and quadrupole couplings", "method": {"name": "r²SCAN+U+rVV10 (U = 2.3 eV on Co)", "program": "dft", "known_error": "In our tests on 74 crystals, none a known magnet or with a U, 83 quadrupole couplings lay typically 10% from the measured ones, but small ones can be far off, and in four salts with nearly degenerate d orbitals Fe's Mössbauer splittings were mostly 1.6 to 3 times too large."}, "notes": ["The gradients are for atoms at rest. Vzz is the tensor's principal value of largest size. A coupling is the size of eQVzz/h, for the isotope's tabulated quadrupole moment Q (Stone, IAEA, INDC(NDS)-0833, 2021). A site's number counts its element's sites in the structure's order.", "The gradients are those of the magnetic state, whose order, uneven filling of the orbitals or slight distortion can give a site a gradient or an asymmetry that the structure's symmetry forbids. Where it makes a site's atoms differ, the largest is given. An NQR line leaves out the hyperfine field of that order, which would split it.", "The remaining notes are on the crystal's structure and ground state.", "In our tests on five chlorides and bromides, the gap in r²SCAN with a U was up to 1.5 eV too narrow.", "r²SCAN+U+rVV10 can choose the wrong magnetic order, or give one to a crystal that really has none."], "caution": "The crystal's structure or ground state is in some doubt; see the notes after the results.", "values": {"sites": {"Rb1": {"Vzz_1e21_V_per_m2": -2.9, "asymmetry": 0.0, "isotope": "87Rb", "quadrupole_coupling_size_MHz": 9.37, "highest_NQR_line_MHz": 4.69}, "Rb2": {"Vzz_1e21_V_per_m2": -2.41, "asymmetry": 0.0, "isotope": "87Rb", "quadrupole_coupling_size_MHz": 7.78, "highest_NQR_line_MHz": 3.89}, "Na": {"Vzz_1e21_V_per_m2": -0.31, "asymmetry": 0.0, "isotope": "23Na", "quadrupole_coupling_size_MHz": 0.767, "highest_NQR_line_MHz": 0.384}, "Co": {"Vzz_1e21_V_per_m2": 0.85, "asymmetry": 0.01, "isotope": "59Co", "quadrupole_coupling_size_MHz": 8.67, "highest_NQR_line_MHz": 1.86}, "Cl1": {"Vzz_1e21_V_per_m2": 9.44, "asymmetry": 0.0, "Vzz_axis": "along c (towards a neighbouring Co)", "isotope": "35Cl", "quadrupole_coupling_size_MHz": 18.6, "highest_NQR_line_MHz": 9.32}, "Cl2": {"Vzz_1e21_V_per_m2": 7.81, "asymmetry": 0.14, "Vzz_axis": "towards a neighbouring Co", "isotope": "35Cl", "quadrupole_coupling_size_MHz": 15.4, "highest_NQR_line_MHz": 7.74}}}, "structure": {"cell": {"a": 7.13, "c": 9.104}, "sites": [["Rb", "1a", 0, 0, 0], ["Rb", "2d", "1/3", "2/3", 0.3794], ["Na", "1b", 0, 0, 0.5], ["Co", "2d", "1/3", "2/3", 0.7951], ["Cl", "2d", "1/3", "2/3", 0.039], ["Cl", "6i", 0.1663, 0.8337, 0.6896]], "relaxed_in": "r²SCAN+U+rVV10 (U = 2.3 eV on Co)", "starting_structure": "a calculated one from the Alexandria database"}, "ground_state": {"method": "r²SCAN+U+rVV10", "program": "dft", "energy_above_hull_meV_per_atom": 29, "magnetic_order": "antiferromagnetic"}, "notes_on_the_results": {"notes": ["By Löwdin's projections, Cl1's p orbital along the axis of Vzz holds 1.79 electrons, and the two across it 1.96 each on average; Cl2's p orbital along the axis of Vzz holds 1.82 electrons, and the two across it 1.95 each on average. These counts move charge from anions to cations, so they compare only between sites with like neighbours, and to about 0.03 electron. In our tests an imbalance of under 0.2 electron followed the gradient poorly.", "The remaining notes are on the crystal's structure and ground state.", "The electrons with a U may settle in several states, and this is the lowest that a search found in this cell."]}, "run_times": {"this_property": ["r²SCAN+U+rVV10 single point with electric field gradients (28 atoms, 72 k-points, spin-polarised): 62 s on 16 vCPUs (Intel Xeon).", "r²SCAN+U+rVV10 single point (28 atoms, 72 k-points, spin-polarised): 97 s on 16 vCPUs (Intel Xeon).", "Together these used 42 vCPU-minutes."]}}